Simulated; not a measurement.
{"formula": "Mo3S4", "space_group": "R-3", "property": "Raman spectrum", "method": {"name": "harmonic modes at Γ, from force constants by perturbation theory in r²SCAN", "program": "The DFT code, with our own scripts for the modes and their symmetries", "known_error": "In our tests on 8 metals, half of 23 measured Raman lines were met within 2.1%, but three were 13 to 15% off."}, "notes": ["Only a few kinds of bond are examined in naming a mode's motion, so it may also stretch others.", "The lines' areas aren't calculated.", "The k-points can move a metal's low modes far: in our tests a denser mesh raised one by half in one metal, and made a large imaginary one real in another."], "caution": "Some of these results are doubtful; see the notes after them.", "structure": {"cell": {"a": 9.243, "c": 10.955}, "sites": [["Mo", "18f", 0.0137, 0.1743, 0.3896], ["S", "6c", 0, 0, 0.2206], ["S", "18f", 0.019, 0.3785, 0.2476]], "relaxed_in": "r²SCAN", "starting_structure": "a measured one from the Crystallography Open Database"}, "values": {"lines_allowed_by_symmetry": 14, "strongest_line_cm-1": null, "strongest_line_percent_of_area": null, "strongest_line_efficiency_1e-9_per_cm_per_sr": null, "total_efficiency_1e-9_per_cm_per_sr": null, "lines": [{"frequency_cm-1": 102, "symmetry": "Eg", "kinetic_energy_and_motion": "Mo 73%, S 27%"}, {"frequency_cm-1": 127, "symmetry": "Ag", "kinetic_energy_and_motion": "Mo 62%, S 38%"}, {"frequency_cm-1": 135, "symmetry": "Eg", "kinetic_energy_and_motion": "Mo 68%, S 32%"}, {"frequency_cm-1": 174, "symmetry": "Ag", "kinetic_energy_and_motion": "Mo 78%, S 22%"}, {"frequency_cm-1": 185, "symmetry": "Eg", "kinetic_energy_and_motion": "Mo 53%, S 47%"}, {"frequency_cm-1": 223, "symmetry": "Ag", "kinetic_energy_and_motion": "Mo 88%"}, {"frequency_cm-1": 264, "symmetry": "Eg", "kinetic_energy_and_motion": "S 72%, Mo 28%"}, {"frequency_cm-1": 285, "symmetry": "Ag", "kinetic_energy_and_motion": "S 71%, Mo 29%"}, {"frequency_cm-1": 297, "symmetry": "Eg", "kinetic_energy_and_motion": "S 62%, Mo 38%"}, {"frequency_cm-1": 308, "symmetry": "Ag", "kinetic_energy_and_motion": "S 88%; stretches Mo–S"}, {"frequency_cm-1": 327, "symmetry": "Eg", "kinetic_energy_and_motion": "S 74%, Mo 26%; stretches Mo–S"}, {"frequency_cm-1": 380, "symmetry": "Eg", "kinetic_energy_and_motion": "S 86%; stretches Mo–S"}, {"frequency_cm-1": 391, "symmetry": "Ag", "kinetic_energy_and_motion": "S 80%, Mo 20%; stretches Mo–S"}, {"frequency_cm-1": 406, "symmetry": "Ag", "kinetic_energy_and_motion": "S 89%; stretches Mo–S"}], "optical_modes_by_where_symmetry_allows_them": {"Raman": "7Ag + 7Eg", "infrared": "6Au + 6Eu"}}, "ground_state": {"method": "r²SCAN", "program": "dft", "energy_above_hull_meV_per_atom": 51, "magnetic_order": "none"}, "notes_on_the_results": {"notes": ["In r²SCAN the crystal has no gap, so any laser would be in resonance.", "A separate calculation of its harmonic spectrum, by frozen waves, found no imaginary mode at its own wavevectors."]}, "run_times": {"this_property": ["r²SCAN DFPT Γ-point phonons with their ground state (14 atoms, 324 k-points): 18 min on 16 vCPUs (AMD EPYC)."]}}